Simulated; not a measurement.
{"series": "The Mo adatom on Mo3Al (A15)", "what_changes": "the face", "about": "These values are gathered from the members' own records, and the series may have further members that aren't given here. A pair of members is compared in the methods that have both. The methods disagree on it if two put it in opposite orders, each by more than any stated margin, and it's otherwise too close to tell if one is within that margin. Signs are counted likewise. A percentage is null where the mean size is within the margin. Agreement between methods doesn't show that they're right.", "quantities": [{"quantity": "its migration barrier in the easiest direction, in eV", "methods_and_checks": ["Plane-wave DFT, on the structures of each member's meta-GGA, which began from a learned potential's search. PBEsol and RPBE are single points. A migration barrier is the highest saddle of the lowest route found on which the defect advances without end, over the lowest form that has the same atoms, which needn't lie on that route. The faces are bare and relaxed, and are ideal cuts unless a note says otherwise. A plane's energy here is the mean of an ideal cut's two sides, so a single face of another plane can be lower. This method missed its lab check. The main method differed from 11 measured barriers of a metal's own adatom, on faces of Al, Cu, Ir, Rh and W, by 22% on average (9 too high), and gave no value for 1 more. Our limit for passing is 20%. Vacancies, formation energies and compounds' faces are unchecked."], "members": [{"member": "(100)", "note": "Its cell has 64 sites. Some of its structures, but not all, have moments on the slab's held underside, and their magnetism lowers them by up to 0.10 eV in r²SCAN. So that much of its energies' differences may not be the defect's own. The search found other magnetic states, lower by up to 0.10 eV in r²SCAN. Their energies are used, but their structures weren't relaxed again. r²SCAN tends to overstate metals' magnetism. In r²SCAN the Al adatom on (100) forms for under 0.15 eV, so in equilibrium this face wouldn't stay as it was cut.", "r²SCAN": 2.18, "PBEsol": 2.18, "RPBE": 2.04}, {"member": "(110)"}, {"member": "(111)"}, {"member": "(210)"}, {"member": "(211)"}]}, {"quantity": "its activation energy in the easiest direction, with its effective formation from the bulk at the exact composition, in eV", "methods_and_checks": ["Plane-wave DFT, on the structures of each member's meta-GGA, which began from a learned potential's search. PBEsol and RPBE are single points. A migration barrier is the highest saddle of the lowest route found on which the defect advances without end, over the lowest form that has the same atoms, which needn't lie on that route. The faces are bare and relaxed, and are ideal cuts unless a note says otherwise. A plane's energy here is the mean of an ideal cut's two sides, so a single face of another plane can be lower. This method missed its lab check. The main method differed from 11 measured barriers of a metal's own adatom, on faces of Al, Cu, Ir, Rh and W, by 22% on average (9 too high), and gave no value for 1 more. Our limit for passing is 20%. Vacancies, formation energies and compounds' faces are unchecked."], "members": [{"member": "(100)", "note": "Its cell has 64 sites. Some of its structures, but not all, have moments on the slab's held underside, and their magnetism lowers them by up to 0.10 eV in r²SCAN. So that much of its energies' differences may not be the defect's own. The search found other magnetic states, lower by up to 0.10 eV in r²SCAN. Their energies are used, but their structures weren't relaxed again. r²SCAN tends to overstate metals' magnetism. In r²SCAN the Al adatom on (100) forms for under 0.15 eV, so in equilibrium this face wouldn't stay as it was cut.", "r²SCAN": 2.83, "PBEsol": 2.91, "RPBE": 2.67}, {"member": "(110)"}, {"member": "(210)"}, {"member": "(211)"}]}]}